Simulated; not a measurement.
{"step": "ScCl3* → ScCl2* + Cl*", "covered_by": "Al*, 19 in the cell, or 16.4 a nm²", "face": "Al₃Sc(111)", "about": "Part of a network of reactions for the thermal atomic layer deposition of Al3Sc on itself. The slab was cut from the crystal at rev-vdW-DF2's lattice (a = 4.094 Å), and is 7.3 Å thick, with its lowest 50% of atoms held and Al and Sc outermost. In rev-vdW-DF2 it had the lowest surface energy of 9 endings of 5 low-index faces that aren't polar, each in its smallest cell, at chemical potentials midway between those of the film's equilibria with its two neighbouring solids. In rev-vdW-DF2's tests of this slab with Cl, CO and an adatom, a finer k-mesh than the energies' moved an energy of adsorption by up to 0.03 eV (2.3%), a wider cell (where the site was the same) by 0.04 eV (2.8%), and more held layers by 0.11 eV (7.6%), where the percentages are of those energies' mean size.", "method": "Plane-wave PAW DFT in our DFT code. rev-vdW-DF2 made the structures and vibrations, from starts that learned potentials proposed, and r²SCAN+rVV10, optB88-vdW and RPBE are single points on those structures. optB88-vdW is close kin to rev-vdW-DF2, so their agreement shows little. RPBE has no dispersion, so it binds large fragments too weakly, to the slab and to each other. A star marks what is adsorbed. Energies are electronic, with no zero-point energy unless they say so. PET-MAD ran with D3 dispersion. The slab is Al48Sc16, with its lowest 32 atoms held, in a cell of 1.16 nm² by 27.5 Å, with a dipole correction. Its k-mesh is 2×2 shifted for structures and 3×3 shifted for energies, which are extrapolated from a Gaussian smearing of 0.2 eV. Each energy had a search for lower electronic states. rev-vdW-DF2's also tested for a magnet, and the other methods have spin only where it found one. In a bond or a structure the slab's atoms are marked (s) and the layer's (l), and z is from the slab's highest atom under the layer alone. Atoms count as bonded within 1.22 times the sum of their covalent radii plus 0.1 Å, and hollows of different stacking aren't told apart. Wavenumbers are with the slab held still, so by the reduced mass the stretch of a bond to one of its atoms is too low, by up to about half where that atom is much the lighter. The layer is held still too, so the stretch of a heavy atom's bond to one of its light atoms can be several times too low. The layer serves as the surface. Its atoms stay near their places in the lowest arrangement found in which all touch the slab, and none of the slab's moves by over about 1.8 Å. Each energy is taken against that layer alone. Whatever the equation names is added to the whole layer. Whether such a layer would form, or last at a process's temperature, isn't tested here. Each reactant and product is at its lowest found, in a cell of its own with the whole layer.", "the_layer_alone_in_rev-vdW-DF2": {"copies_by_their_bonds": {"Al to 2 Al and 1 Sc": 5, "Al to 1 Al": 5, "Al to 1 Al and 1 Sc": 4, "Al to 1 Sc": 2, "Al to 3 Al": 2, "Al to 2 Al": 1}, "contacts_of_bonding_length_between_copies": {"Al–Al": 57}}, "search": "The learned potential PET-MAD began 18 scans and 40 guesses with the bonds half made, and refined the lowest. DFT tried 3 of its lowest paths, and a lower one may exist. Moves between sites are taken to be faster than the step.", "known_errors": ["Against 15 barriers of small molecules on Ru, Rh, Ir and NiAl, derived from measurements (three are those of functionals that match molecular beams, one of them RPBE), the mean absolute error was 0.41 eV (46% of the mean size) in rev-vdW-DF2, 0.50 (55%) in r²SCAN+rVV10, 0.35 (39%) in optB88-vdW and 0.16 (18%) in RPBE. On average rev-vdW-DF2 put the 7 from the gas 0.56 eV (77%) too low, the 5 splittings on the surface 0.29 eV (31%) too low and the 3 recombinations 0.28 eV (22%) too high. In rev-vdW-DF2, 29 differences between them of over 0.2 eV (0.87 on average) were 58% off, and 86% had the right sign. So rev-vdW-DF2 missed our pass mark (0.2 eV and 25%, with differences under 50% off and 85% right in sign). RPBE met it. Trends between faces are barely tested. No measured case had a halogen, a precursor or a large ligand, or was on Mo or a silicide.", "In all 26 whole reactions that were checked against tabulated enthalpies (of metal halides, carbonyls and RuO₄), all four methods put the way from the gaseous precursor to the film too far uphill, by a mean 1.6 to 1.9 eV a molecule (47% to 57% of the mean size). Their spread doesn't show this error, and how it's shared among the steps is unknown.", "That check is of clean faces. Among spectators only two values were checked, water's binding among O on Ru and CO's barrier to burning among O on Rh (with 0.44 of a layer, against the measured 0.5), and the mean absolute error was 0.18 eV (20% of the mean size) in rev-vdW-DF2, 0.33 (37%) in r²SCAN+rVV10, 0.18 (21%) in optB88-vdW and 0.27 (30%) in RPBE. These are too few for a pass.", "A lower arrangement may exist. A fragment that is no step's reactant has seldom had such a start.", "Of 161 random states and tops on covered faces, a search twice as long from another seed found one lower by over 0.1 eV for 29 (18%), by 1.12 eV at most, and only a higher one for 25. It found one for 1 of the 2 that had none.", "In 14 random cases with no spin in the narrower cells, VASP's r²SCAN+rVV10 gave the saddles' heights over their two ends within 0.008 eV of this program's on average (1.0% of their mean size), and 0.04 eV at worst."], "outcome": "The top is a saddle that was converged on DFT's forces, with a negative curvature along its mode. DFT relaxations from its two sides gave the structures before and after it. Those could stop at 0.05 eV/Å, so either may be a shelf and no true minimum.", "top_above_the_reactants_eV": {"covered": {"rev-vdW-DF2": 1.08, "r²SCAN+rVV10": 0.97, "optB88-vdW": 1.15, "RPBE": 0.92, "range": "0.23 eV, 22% of their mean size (0.18 eV without RPBE)"}, "clean": {"rev-vdW-DF2": 0.69, "r²SCAN+rVV10": 0.73, "optB88-vdW": 0.72, "RPBE": 0.7}}, "top_above_the_free_molecule_eV": {"covered": {"rev-vdW-DF2": -1.73, "r²SCAN+rVV10": -1.7, "optB88-vdW": -1.81, "RPBE": -0.82, "range": "0.99 eV, 65% of their mean size (0.11 eV without RPBE)", "signs": "agree"}, "clean": {"rev-vdW-DF2": -2.28, "r²SCAN+rVV10": -2.38, "optB88-vdW": -2.34, "RPBE": -1.12}}, "rise_of_the_top_from_the_clean_face_eV": {"rev-vdW-DF2": 0.55, "r²SCAN+rVV10": 0.69, "optB88-vdW": 0.53, "RPBE": 0.29, "range": "0.40 eV, 78% of their mean size (0.16 eV without RPBE)", "signs": "agree"}, "rates": {"about": "By transition-state theory, at kT/h over the highest in free energy of the top and the two sides, with no tunnelling, diffusion or count of equivalent paths. Where two fragments meet, a constant is per site, and is to be multiplied by both coverages. The adsorbate's atoms vibrate harmonically on a rigid slab, with imaginary modes and those under 50 cm⁻¹ raised to that, which understates the entropy of what is loosely bound. They leave out the layer's own vibrations and the entropy of its arrangements. The products apart have no energy here, so no rise to them is counted.", "°C": [200, 300, 400], "forward": {"rev-vdW-DF2_zero_point_change_to_the_top_eV": -0.01, "rev-vdW-DF2_prefactor_over_the_top_at_300_°C_per_s": "7.1e+12", "log10_rate_constant_per_s": {"rev-vdW-DF2": [1.5, 3.5, 4.9], "r²SCAN+rVV10": [2.6, 4.4, 5.7], "optB88-vdW": [0.7, 2.9, 4.4], "RPBE": [3.2, 4.9, 6.1], "range": [2.5, 2.0, 1.7], "range_without_RPBE": [1.9, 1.5, 1.3]}}, "from_the_gas": {"about": "Of an ideal gas that is trapped at every collision, and then either leaves or takes this step, on 15 sites a nm².", "collisions_per_site_and_s_at_10_Pa": [6600.0, 6000.0, 5500.0], "log10_chance_per_collision": {"rev-vdW-DF2": [0.0, 0.0, 0.0], "r²SCAN+rVV10": [0.0, 0.0, 0.0], "optB88-vdW": [0.0, 0.0, 0.0], "RPBE": [0.0, 0.0, 0.0], "range": [0.0, 0.0, 0.0], "range_without_RPBE": [0.0, 0.0, 0.0]}}}, "in_rev-vdW-DF2": {"apart": {"ScCl3*": "Sc to 7 Al; Cl to 1 Al (×3)"}, "along_the_path": {"before": {"eV_against_the_top_on_the_structures_mesh": -0.48, "parting_Sc1–Cl3_Å": 2.53, "bonded": "Sc to 5 Al; Cl to 1 Al (×3)"}, "top": {"eV_against_the_top_on_the_structures_mesh": 0.0, "parting_Sc1–Cl3_Å": 4.72, "bonded": "Sc to 6 Al; Cl to 1 Al (×2); Cl to 2 Al"}, "after": {"eV_against_the_top_on_the_structures_mesh": -0.04, "parting_Sc1–Cl3_Å": 4.88, "bonded": "Sc to 6 Al; Cl to 1 Al (×2); Cl to 2 Al"}}, "at_the_top": {"bonds_to_the_slab_Å": {"Sc1–Al(l)": [2.85, 2.86, 2.86, 3.07, 3.15, 3.32], "Cl2–Al(l)": [2.41], "Cl3–Al(l)": [2.25, 2.8], "Cl4–Al(l)": [2.39]}, "own_bonds_Å": {"Sc1–Cl2": 2.47, "Sc1–Cl4": 2.5}, "bader_charge_e": "not given, as its basins were doubtful", "work_function_eV": {"the_layer_alone": 4.22, "with_it": 4.46}, "wavenumbers_cm-1": "25i 55 61 64 81 122 139 159 187 253 281 302", "structure_Å": "Sc1 0.00 0.00 4.45; Cl2 0.71 2.13 5.48; Cl3 -3.34 3.23 5.29; Cl4 1.35 -1.81 5.50; Al(l) 1.36 2.56 3.20; Al(l) -0.36 -1.53 2.08; Al(l) 1.73 0.16 2.18; Al(l) -2.74 -0.62 3.19; Al(l) -0.89 1.09 1.96; Al(l) 1.96 -2.42 3.27; Al(l) -3.44 4.76 2.95; Al(l) -3.10 2.08 3.37"}}, "doubts": ["Some of these results are doubtful; see the notes after them."], "notes_on_the_results": {"doubts": ["ScCl3* moves distant atoms of the slab or the layer by up to 0.76 Å, so its energy may include a change of the face itself.", "The top moves distant atoms of the slab or the layer by up to 0.58 Å, so its energy may include a change of the face itself."]}, "run_times": ["a search for a fragment's layers with the learned potential PET-MAD (84 atoms): 1,716 s on 16 vCPUs (AMD EPYC).", "anneals by molecular dynamics, and relaxations with a learned potential, and not DFT (83 atoms): 96 s on one shared H100.", "relaxations with a learned potential, and not DFT (83 atoms): 1 s on one shared H100.", "rev-vdW-DF2 relaxation of a slab in our DFT code, 5 runs (83 atoms): 60 to 108 s each on 16 vCPUs (AMD EPYC, Intel Xeon).", "rev-vdW-DF2 single point on a slab in our DFT code, with a search for lower electronic states, 6 runs (83 to 87 atoms): 34 to 696 s each on 16 vCPUs (AMD EPYC, Intel Xeon).", "a search for a fragment's poses with the learned potential PET-MAD (87 atoms): 687 s on 16 vCPUs (AMD EPYC).", "a search for a step's saddles with the learned potential PET-MAD (87 atoms): 1,474 s on 16 vCPUs (Intel Xeon).", "rev-vdW-DF2 search for a saddle and its ends in our DFT code, with the learned potential PET-MAD choosing the steps (87 atoms): 1,258 s on 16 vCPUs (AMD EPYC).", "r²SCAN+rVV10 single point on a slab in our DFT code, with a search for lower electronic states, 3 runs (83 to 87 atoms): 122 to 325 s each on 16 vCPUs (Intel Xeon).", "optB88-vdW single point on a slab in our DFT code, with a search for lower electronic states, 3 runs (83 to 87 atoms): 40 to 91 s each on 16 vCPUs (AMD EPYC, Intel Xeon).", "RPBE single point on a slab in our DFT code, with a search for lower electronic states, 3 runs (83 to 87 atoms): 32 to 44 s each on 16 vCPUs (AMD EPYC, Intel Xeon).", "rev-vdW-DF2 force constants of an adsorbate by finite differences in our DFT code (87 atoms): 678 s on 16 vCPUs (Intel Xeon)."]}